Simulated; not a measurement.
{"formula": "Ca2Zn2In", "space_group": "C2/m", "property": "plasma frequency and Fermi velocity", "method": {"name": "r²SCAN", "program": "The DFT code and BoltzTraP2 26.3.1", "known_error": "In our tests on 28 metals, its plasma frequencies missed the measured ones by 13% in the median and were mostly too high, most of all in the magnets Fe and FeSn, at 1.7 and 2.6 times the measured."}, "notes": ["BoltzTraP2 interpolated the bands from 1876 irreducible k-points. The sums over the Fermi surface are at 300 K, without spin–orbit coupling. The plasma frequency is Drude's, unscreened. All electrons are taken to have one mean free path λ, which isn't calculated. Correlations that make electrons heavier are left out."], "values": {"plasma_frequency_eV": 3.72, "rms_fermi_velocity_1e5_m_per_s": 4.83, "resistivity_times_mean_free_path_1e-16_ohm_m2": 18.6, "lowest_plasma_frequency_eV": 2.95, "highest_plasma_frequency_eV": 4.59, "resistivity_times_mean_free_path_along_best_axis_1e-16_ohm_m2": 12.3, "resistivity_times_mean_free_path_along_worst_axis_1e-16_ohm_m2": 27.0}, "structure": {"cell": {"a": 11.401, "b": 4.513, "c": 10.923, "beta": 117.55}, "sites": [["Ca", "4i", 0.0044, 0, 0.3297], ["Ca", "4i", 0.1901, 0, 0.1064], ["Zn", "4i", 0.3738, 0, 0.4423], ["Zn", "4i", 0.4853, 0, 0.1094], ["In", "4i", 0.275, 0, 0.6438]], "relaxed_in": "r²SCAN", "starting_structure": "a calculated one from the Alexandria database"}, "ground_state": {"method": "r²SCAN", "program": "dft", "energy_above_hull_meV_per_atom": 55, "magnetic_order": "none"}, "notes_on_the_results": {"notes": ["The plasma frequency is 4.59 eV along b, 3.44 at 9° from the normal to the ab plane and 2.95 at 9° from a, with a root mean square of 3.72. On their own k-mesh, these sums have 0.57 states per eV and atom at the Fermi level.", "The resistivity times λ is 12.3 × 10⁻¹⁶ Ω m² along b, 23.2 at 9° from the normal to the ab plane and 27.0 at 9° from a, with a harmonic mean of 18.6."]}, "run_times": {"this_property": ["r²SCAN single point with band energies, 7 runs (10 atoms, 200 k-points): from 19 s (bands at 86 k-points) to 66 s (bands at 1,876 k-points) on 16 vCPUs (Intel Xeon), summing to 3.5 min.", "BoltzTraP2, band interpolation and Boltzmann transport, 4 runs (10 atoms, 7 bands): from 3 s (86 irreducible k-points) to 16 s (1,876 irreducible k-points) on 4 vCPUs (AMD EPYC), summing to 27 s.", "Together these used 58 vCPU-minutes."]}}